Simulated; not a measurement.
{"formula": "NaAgCeCl6", "space_group": "P-31c", "property": "Bader charges", "method": {"name": "r²SCAN+rVV10, with Bader's analysis of the density", "program": "our DFT code", "known_error": "In our tests on over 100 crystals, our DFT code's and VASP's mean charges of an element differed by 0.01 e in the median, and by about 0.3 e at most, in perchlorates, where our DFT code's match a calculation with all the electrons."}, "notes": ["A Bader charge is not an oxidation state: in a salt it's usually smaller, and in an alloy it also counts how the atoms share the space.", "Our own script averages the atoms' charges, and gives any maximum of the density on a bond between two like atoms of a non-metal or metalloid to those atoms.", "The remaining notes are on the crystal's structure and ground state.", "r²SCAN+rVV10 puts Cu's and Ag's filled d levels too high, so such a compound's gap is typically 1 to 2 eV too narrow, and can close."], "structure": {"cell": {"a": 6.678, "c": 12.339}, "sites": [["Na", "2b", 0, 0, 0], ["Ag", "2c", "1/3", "2/3", 0.25], ["Ce", "2d", "2/3", "1/3", 0.25], ["Cl", "12i", 0.0093, 0.3476, 0.6257]], "relaxed_in": "r²SCAN+rVV10", "starting_structure": "a calculated one from the Alexandria database"}, "values": {"mean_charges_e": {"Na": 0.89, "Ag": 0.66, "Ce": 2.22, "Cl": -0.63}, "mean_basin_volumes_Å3": {"Na": 9.2, "Ag": 18.7, "Ce": 17.6, "Cl": 31.9}}, "ground_state": {"method": "r²SCAN+rVV10", "program": "our DFT code", "energy_above_hull_meV_per_atom": 9, "magnetic_order": "none"}, "run_times": {"this_property": ["Our DFT code, r²SCAN+rVV10 single point with Bader charges (18 atoms, 108 k-points): 24 s on 16 vCPUs (Intel Xeon)."]}}